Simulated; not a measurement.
{"formula": "CsNa2CeBr6", "space_group": "R3", "property": "refractive index and optical absorption", "method": {"name": "r²SCAN+U by independent particles, moved to HSE06's gap, without excitons, local fields, phonons or spin–orbit coupling", "program": "dft", "known_error": "We have no test on magnets, and in our tests on 54 other crystals with direct gaps over 1.2 eV, it missed the refractive index measured below the gap by 3% on average."}, "notes": ["Spin–orbit coupling, which is left out, splits a partly filled f shell, and may change the gap and this spectrum markedly.", "The onsets share the error of HSE06's gap. We have no test on such magnets, and in our tests on 44 magnetic insulators of 3d metals HSE06 missed the measured gap by 0.7 eV on average.", "Coordinates of k are in the reciprocal axes of the conventional cell.", "The remaining notes are on the crystal's structure and ground state.", "In our tests on UO₂, CeO₂ and CeF₃, the gap in r²SCAN+U was about 1 to 3 eV too narrow (against the measured gaps in Chen and Kaltsoyannis, J. Phys. Chem. C 126, 11426, 2022; Lukens et al., Chemical Science, 2023; and Itoh et al., Journal of Luminescence, 2009).", "r²SCAN+U can choose the wrong magnetic order, or give one to a crystal that really has none."], "caution": "Some of these results are doubtful; see the notes after them.", "structure": {"cell": {"a": 7.704, "c": 21.013}, "sites": [["Cs", "3a", 0, 0, 0], ["Na", "3a", 0, 0, 0.2121], ["Na", "3a", 0, 0, 0.7297], ["Ce", "3a", 0, 0, 0.5361], ["Br", "9b", -0.0012, 0.3314, 0.1348], ["Br", "9b", 0.1175, 0.7728, 0.2955]], "relaxed_in": "r²SCAN+U (U = 1 eV on Ce)", "starting_structure": "a calculated one from the Alexandria database"}, "values": {"refractive_index_at_long_wavelengths": 1.62, "electronic_permittivity": 2.62, "refractive_index_at_589_nm": 1.64, "birefringence_at_long_wavelengths": 0.0, "birefringence_at_589_nm": 0.0, "abbe_number": 50, "onset_of_direct_absorption_at_1_per_μm_eV": 6.08, "onset_above_band_gap_eV": 1.25, "onset_of_direct_absorption_at_10_per_μm_eV": 6.98, "direct_absorption_at_589_nm_per_μm": 0, "efficiency_of_an_ideal_solar_cell_0.5_μm_thick_by_direct_absorption_percent": 0.0}, "ground_state": {"method": "r²SCAN+U", "program": "dft", "energy_above_hull_meV_per_atom": 37, "magnetic_order": "ferromagnetic", "kind_of_order_is_decided_in_this_method": false}, "notes_on_the_results": {"notes": ["Every transition is moved up by 2.70 eV, which makes the least direct gap 4.84 eV, as in HSE06. That is also its band gap, to within 0.02 eV.", "The transition across r²SCAN+U's least direct gap, at the zone-boundary point k = (0, 0.5, 1), is forbidden or nearly so: its Kane energy 2|p|²/m is under 0.01 eV. No transition at that point up to 3.0 eV higher has a mean Kane energy of 1 eV.", "Direct absorption that is under 1 per μm, but can still matter in a thick piece, begins at the least direct gap of 4.84 eV.", "The polarisations' onsets lie close together: their spread, from where one reaches 1 per μm to where all do, is 0.01 eV.", "Up to 12 eV, the mean ε₂, smoothed by 0.1 eV, has peaks of 0.33 at 6.5 eV, 0.57 at 7.1 eV, 2.7 at 8.5 eV and 4.2 at 10.3 eV.", "The shift exceeds the gap that it corrects, so the strength of the absorption near the edge is uncertain. Where that absorption is strong, the index is uncertain too, even at long wavelengths. In a magnet one shift for all transitions is crude, and those within an ion's own shell, which colour many such crystals, are missing. r²SCAN+U misplaces the f levels of Ce, so the transitions from or to them are unreliable.", "The remaining notes are on the crystal's structure and ground state.", "The magnetic order is undecided, since the lowest states are too close to rank with confidence. The spins lie 7.7 Å or more apart and hardly couple, so they would be paramagnetic at all but the lowest temperatures."]}, "run_times": {"this_property": ["HSE06 single point with band energies (10 atoms, 25 k-points, bands at 5 k-points, spin-polarised): 4.3 min on 16 vCPUs (Intel Xeon).", "r²SCAN+U single point with independent-particle optics, 2 runs (10 atoms, 128 k-points, spin-polarised): 73 s (1 k-point for the optics, 33 empty bands) and 6.9 min (74 empty bands, k·p interpolation between the k-points) on 16 vCPUs (Intel Xeon).", "Together these used 3.3 vCPU-hours."]}}